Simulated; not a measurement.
{"formula": "Ca2V3O8", "space_group": "P6_3", "property": "electronic permittivity and Born charges", "method": {"name": "HSE06 perturbation theory, with the ions held, on the structure from r²SCAN+U (U = 1 eV on V), in its magnetic order and averaged over that order's domains", "program": "dft", "known_error": "In our tests of HSE06 on 15 magnetic insulators, beside four in which it gave no value or didn't finish, the electronic permittivity was typically 6% from the measured one, and no crystal's mean error was much over 10%, except in two compounds of Eu, whose values were 20 and 51% too high."}, "notes": ["The indices and the reflectance, at normal incidence, hold well below the gap and above the vibrations, and the polarisability is by Clausius and Mossotti's relation. A single permittivity is a mean over directions, and the single index and the reflectance follow from the mean electronic permittivity. The principal indices are listed lowest first, and the birefringence is their spread.", "Tensors have x along a and y in the plane of a and b, and a Born tensor is that of the atom at its site's listed position, with a row for each direction of the field. An element's sites are numbered in the structure's order.", "The structure's stability wasn't tested in HSE06.", "The remaining notes are on the crystal's structure and ground state.", "r²SCAN+U can choose the wrong magnetic order, or give one to a crystal that really has none.", "A U can give moments to a compound with one d electron that really has none, as it does the metal SrVO₃, and VO₂, whose ions really pair."], "caution": "Some of these results are doubtful; see the notes after them.", "values": {"electronic_permittivity": 4.26, "refractive_index": 2.06, "principal_refractive_indices": [1.814, 2.179, 2.179], "birefringence": 0.365, "reflectance_below_the_gap": 0.121, "electronic_polarisability_Å3_per_formula_unit": 20.1, "electronic_permittivity_tensor": [[4.75, 0, 0], [0, 4.75, 0], [0, 0, 3.29]], "born_charges_e": [{"site": "Ca1", "mean": 2.55, "tensor": [[2.41, -0.05, 0], [0.05, 2.41, 0], [0, 0, 2.83]]}, {"site": "Ca2", "mean": 2.66, "tensor": [[2.17, -0.16, 0], [0.16, 2.17, 0], [0, 0, 3.63]]}, {"site": "V", "mean": 4.68, "tensor": [[4.74, 0.4, -0.8], [0.38, 6.88, -1.76], [-0.65, -0.64, 2.42]]}, {"site": "O1", "mean": -2.17, "tensor": [[-2.68, 0.16, 0], [-0.16, -2.68, 0], [0, 0, -1.14]]}, {"site": "O2", "mean": -2.45, "tensor": [[-2.71, 0.12, 0], [-0.12, -2.71, 0], [0, 0, -1.93]]}, {"site": "O3", "mean": -2.52, "tensor": [[-2.32, 0.56, -0.3], [0.66, -3.32, -0.27], [-0.36, -0.32, -1.91]]}, {"site": "O4", "mean": -2.36, "tensor": [[-2.45, -0.93, -0.83], [-0.97, -2.99, -0.14], [-0.85, -0.04, -1.64]]}]}, "structure": {"cell": {"a": 5.962, "c": 10.506}, "sites": [["Ca", "2b", "1/3", "2/3", 0], ["Ca", "2b", "1/3", "2/3", 0.4158], ["V", "6c", 0.1484, 0.3265, 0.6904], ["O", "2a", 0, 0, 0.091], ["O", "2b", "1/3", "2/3", 0.7876], ["O", "6c", 0.0429, 0.5347, 0.589], ["O", "6c", 0.137, 0.8284, 0.2832]], "relaxed_in": "r²SCAN+U (U = 1 eV on V)", "starting_structure": "a calculated one from the Alexandria database"}, "ground_state": {"method": "r²SCAN+U", "program": "dft", "energy_above_hull_meV_per_atom": 129, "magnetic_order": "antiferromagnetic"}, "notes_on_the_results": {"notes": ["Where the gap without exact exchange is narrow or closed, as it is here, HSE06's electronic permittivity can be far off.", "The remaining notes are on the crystal's structure and ground state.", "Another structure of this formula, one from the Materials Project in space group C2/m, lies 106 meV per atom below the crystal."]}, "run_times": {"this_property": ["HSE06 single point (52 atoms, 12 k-points, spin-polarised): 35 min on 16 vCPUs (Intel Xeon).", "HSE06 DFPT permittivity and Born charges with their ground state (52 atoms, 12 k-points, further k-points of its own for the field's response, spin-polarised): 24 min on 32 vCPUs (Intel Xeon).", "Together these used 22 vCPU-hours."]}}